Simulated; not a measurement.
{"formula": "C6H3I3", "space_group": "P2_12_12_1", "property": "relaxed structure and formation energy", "method": {"name": "r²SCAN+rVV10", "program": "dft", "known_error": "On molecular and organic crystals with hydrogen in our tests, none with a Hubbard U, it put 14 formation energies 0.1 eV per atom below their measured enthalpies, and made volumes 5% too small, on average. Its competing phases and elements may have used any of our builds. Put on one zero, their energies agreed within 0.13 meV per atom in nine of ten, but about one magnetic run in fifty ended in another state."}, "notes": ["The values with spin–orbit coupling rest on a further run, with no atom moved. All the others leave it out.", "The hull is built from a list of measured and predicted phases of these elements, in the same method. Most of those were relaxed by a learned potential and then loosely by DFT, which in a few left the potential's cell as it was.", "The formation energy leaves out zero-point energy, which matters with so much hydrogen.", "The cohesive energy is relative to free atoms, and not to free molecules.", "An organic compound can lie far above the hull and still keep, since its bonds change only over high barriers.", "The groups are judged by their atoms' distances, and leave out bonds to metals.", "A label such as C1 counts that element's sites, in the structure's order.", "The formation energy is relative to graphite, H₂ molecules and solid I₂.", "In a crystal of molecules, the gap in r²SCAN+rVV10 was typically 35 to 45% narrower than by G₀W₀ in our tests.", "With spin–orbit coupling a gap in r²SCAN+rVV10 is usually too narrow, so it needn't be nearer the real one than the gap without."], "caution": "Some of these results are doubtful; see the notes after them.", "values": {"formation_energy_eV_per_atom": 0.183, "energy_above_hull_meV_per_atom": 263, "cohesive_energy_eV_per_atom": 4.62, "band_gap_eV": 3.15, "gap_is_direct": false, "least_direct_gap_eV": 3.18, "density_g_per_cm3": 3.45, "volume_Å3_per_atom": 18.3, "magnetic_order": "none", "formation_energy_with_spin_orbit_eV_per_atom": 0.187, "band_gap_with_spin_orbit_eV": 3.02, "least_direct_gap_with_spin_orbit_eV": 3.02, "covalent_groups_of_non_metals_per_formula_unit": {"C6H3I3": 1}, "dimensions_of_bonding": 0, "is_polar": false, "nearest_neighbours_Å": {"C–H": 1.08, "C–C": 1.39, "C–I": 2.1}, "neighbours": {"C1, C5 and C6": "2 C at 1.39 Å (122° apart) and 1 I at 2.10 Å", "C2, C3 and C4": "1 H at 1.08 Å and 2 C at 1.39 Å (C–C–C 118°)", "H1, H2 and H3": "1 C at 1.08 Å", "I1, I2 and I3": "1 C at 2.10 Å"}, "lowest_mixture_of_other_formulas": [{"formula": "C", "share_of_atoms": 0.438}, {"formula": "CH4", "space_group": "I-43m", "share_of_atoms": 0.312, "formation_energy_eV_per_atom": -0.258, "structure_is_from": "the Materials Project"}, {"formula": "I2", "share_of_atoms": 0.25}], "energy_above_that_mixture_meV_per_atom": 263}, "measured": ["The calculation began from the structure of COD 2207958 (doi:10.1107/S1600536805042406).", "Measured: volume 18.62 Å³/atom (161 K, diffraction)."], "structure": {"cell": {"a": 4.31, "b": 14.163, "c": 14.393}, "sites": [["C", "4a", 0.007, 0.1849, 0.2809], ["C", "4a", 0.0649, 0.5982, 0.2587], ["C", "4a", 0.0967, 0.7698, 0.2562], ["C", "4a", 0.1388, 0.3189, 0.8773], ["C", "4a", 0.219, 0.2339, 0.8354], ["C", "4a", 0.2502, 0.4018, 0.8378], ["H", "4a", 0.0179, 0.0329, 0.2716], ["H", "4a", -0.0078, 0.3207, 0.9384], ["H", "4a", 0.0389, 0.8364, 0.2237], ["I", "4a", 0.0541, 0.1074, 0.8937], ["I", "4a", 0.1312, 0.5311, 0.8996], ["I", "4a", 0.2365, 0.8115, 0.9051]], "relaxed_in": "r²SCAN+rVV10", "before_relaxation": {"source": "a measured one from the Crystallography Open Database", "space_group": "P2_12_12_1", "cell": {"a": 4.329, "b": 14.224, "c": 14.515}, "sites": [["C", "4a", 0.0023, 0.1841, 0.2814], ["C", "4a", 0.0671, 0.5977, 0.2585], ["C", "4a", 0.0981, 0.7681, 0.2557], ["C", "4a", 0.1437, 0.3198, 0.877], ["C", "4a", 0.2212, 0.235, 0.8353], ["C", "4a", 0.2498, 0.4024, 0.8372], ["H", "4a", 0.0081, 0.0407, 0.2672], ["H", "4a", 0.0211, 0.3211, 0.9312], ["H", "4a", 0.0458, 0.8264, 0.2277], ["I", "4a", 0.0626, 0.1093, 0.893], ["I", "4a", 0.1373, 0.5304, 0.8997], ["I", "4a", 0.2444, 0.8133, 0.9049]]}}, "notes_on_the_results": {"notes": ["DFT reaches this structure both by itself and after a learned potential has taken the relaxation's first steps. No distortion of lower symmetry was looked for, except any that an order of spins or orbitals brings, so the crystal may be unstable against one.", "The strongest bonds, judged by their lengths, form separate C₆H₃I₃ groups, and the shortest contact between those is H–H at 2.87 Å. Between atoms other than H it is C–C at 3.55 Å.", "Another structure of this formula, a measured one (COD 2212941) in space group Pba2, made of separate C₆H₃I₃ molecules whose atoms are bonded differently, lies 4 meV per atom above the crystal, which counts as a tie, and its volume is about 2% smaller.", "No moments survive from a start with parallel spins.", "The band gap is indirect, from a point near k = (0.36, 0, 0) to a point near k = (0.19, 0, 0). At their nearest, the two edges' k-points lie 0.25 Å⁻¹ apart. The least direct gap lies at a point near k = (0.24, 0, 0). Here k is in the reciprocal axes of the conventional cell.", "Its band edges weren't searched for again with spin–orbit coupling, so its gap with that may be too wide."]}, "run_times": {"relaxation_and_ground_state": ["The learned potential PET-MAD, first guess at the structure, which DFT may not use (48 atoms): 29 s on 4 vCPUs (AMD EPYC).", "r²SCAN+rVV10 single point, 2 runs (48 atoms, 12 k-points, spin-polarised): 46 to 76 s each on 16 vCPUs (Intel Xeon).", "r²SCAN+rVV10 single point (48 atoms, 6 k-points): 30 s on 4 vCPUs (Intel Xeon).", "r²SCAN+rVV10 relaxation, 4 runs (48 atoms): from 15 s (6 k-points, 4 steps) to 50 s (12 k-points, 9 steps) on 16 vCPUs (Intel Xeon), summing to 2.3 min.", "r²SCAN+rVV10 single point with band energies, 3 runs (48 atoms, 12 k-points): from 29 s (bands at 7 k-points) to 64 s (bands at 31 k-points) on 16 vCPUs (Intel Xeon), summing to 2.3 min.", "r²SCAN+rVV10+SOC single point with band energies (48 atoms, 6 k-points, bands at 13 k-points): 98 s on 16 vCPUs (Intel Xeon).", "Together these used 2.3 vCPU-hours."]}}